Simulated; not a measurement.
{"formula": "CaSc4Pt5", "space_group": "P4/mmm", "property": "plasma frequency and Fermi velocity", "method": {"name": "r²SCAN", "program": "The DFT code and BoltzTraP2 26.3.1", "known_error": "In our tests on 28 metals, its plasma frequencies missed the measured ones by 13% in the median and were mostly too high, most of all in the magnets Fe and FeSn, at 1.7 and 2.6 times the measured."}, "notes": ["BoltzTraP2 interpolated the bands from 304 irreducible k-points. The sums over the Fermi surface are at 300 K, without spin–orbit coupling. The plasma frequency is Drude's, unscreened. All electrons are taken to have one mean free path λ, which isn't calculated. Correlations that make electrons heavier are left out."], "values": {"plasma_frequency_eV": 5.54, "rms_fermi_velocity_1e5_m_per_s": 6.7, "resistivity_times_mean_free_path_1e-16_ohm_m2": 11.4, "lowest_plasma_frequency_eV": 3.93, "highest_plasma_frequency_eV": 6.19, "resistivity_times_mean_free_path_along_best_axis_1e-16_ohm_m2": 9.39, "resistivity_times_mean_free_path_along_worst_axis_1e-16_ohm_m2": 19.8}, "structure": {"cell": {"a": 3.31, "c": 16.792}, "sites": [["Ca", "1a", 0, 0, 0], ["Sc", "2g", 0, 0, 0.2089], ["Sc", "2g", 0, 0, 0.4036], ["Pt", "1d", 0.5, 0.5, 0.5], ["Pt", "2h", 0.5, 0.5, 0.1237], ["Pt", "2h", 0.5, 0.5, 0.3114]], "relaxed_in": "r²SCAN", "starting_structure": "a calculated one from the Open Quantum Materials Database"}, "ground_state": {"method": "r²SCAN", "program": "dft", "energy_above_hull_meV_per_atom": 1, "magnetic_order": "none"}, "notes_on_the_results": {"notes": ["The plasma frequency is 6.19 eV in the ab plane and 3.93 along c, with a root mean square of 5.54. On their own k-mesh, these sums have 0.48 states per eV and atom at the Fermi level.", "The resistivity times λ is 9.39 × 10⁻¹⁶ Ω m² in the ab plane and 19.8 along c, with a harmonic mean of 11.4."]}, "run_times": {"this_property": ["r²SCAN single point with band energies (10 atoms, 288 k-points, bands at 56 k-points): 21 s on 4 vCPUs (AMD EPYC).", "r²SCAN single point with band energies, 4 runs (10 atoms, 288 k-points): from 11 s (bands at 128 k-points) to 23 s (bands at 320 k-points) on 16 vCPUs (AMD EPYC), summing to 74 s.", "BoltzTraP2, band interpolation and Boltzmann transport, 3 runs (10 atoms, 10 bands): from 10 s (56 irreducible k-points) to 12 s (128 irreducible k-points) on 4 vCPUs (AMD EPYC), summing to 33 s.", "Together these used 23 vCPU-minutes."]}}